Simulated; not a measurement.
{"subject": "Diffusion of one F adatom on bare TiN(111), ending in Ti", "series": ["Adatoms on bare TiN(111), ending in Ti, in which the adatom changes", "F adatoms on bare faces of compounds and semiconductors, in which the substrate changes"], "substrate": "The cell has Ti₄₈N₃₆O₁₂ and one adatom, in 10.35 × 10.35 Å at 120°, and is 23.7 Å high. The slab was cut from the bulk crystal, with 7 atomic layers, of which 4 are Ti. The lowest 3 are held at the bulk's places. A held layer of O covers its back. Its lattice constants are r²SCAN+rVV10's. This slab's lowest state is magnetic in r²SCAN+rVV10, and more weakly so in RPBE, which wasn't checked against a measurement. In rev-vdW-DF2 the slab's moments of over 0.3 μB are all parallel. The clean slab was relaxed in each semilocal method, also from one random shake, which found nothing lower by over 0.02 eV.", "method": {"rev-vdW-DF2": "Plane-wave PAW in the DFT code, with a cutoff of 510 eV (the middle of a smooth one), 3 × 3 k-points centred on Γ, Gaussian smearing of 0.15 eV extrapolated to zero, and a dipole correction. Spin is collinear, with a free moment. Each site and saddle is converged to 0.03 eV/Å on DFT's own forces, and each saddle's DFT curvature along its path is negative or nearly zero, unless a doubt says otherwise. Forces had an SCF tolerance of 1e-6 eV an atom, which is looser than the default. Each energy had the default, and the program's search for lower electronic states. In a magnetic slab that search keeps the order of the slab's moments.", "r²SCAN+rVV10": "Converged in the same way in the same cell, with a cutoff of 570 eV. Its points began at rev-vdW-DF2's, and it had no search of its own for other sites or paths.", "RPBE": "Converged in the same way in the same cell, with a cutoff of 510 eV. Its points began at rev-vdW-DF2's, and it had no search of its own for other sites or paths.", "search": "The learned potential PET-MAD-S v1.6.0, corrected to this case's 16 rev-vdW-DF2 points, proposed the structures. From 6 unlike places it found 2 sites and traced 2 paths between sites. Exchange with the surface's atoms isn't covered. Every energy here is DFT's, but which sites a saddle joins, and the stability of each point in other directions, rest on that corrected potential.", "left_out": "The energies have no zero-point or thermal part, and no spin–orbit coupling. The cell is neutral, and the surface has no defects but those named."}, "known_errors": ["Against 87 measured barriers on flat faces, mostly of metals, r²SCAN+rVV10's median error is 26% (0.08 eV), more often too high than too low, which misses our mark of 20%. Between cases that share an adatom or a substrate and differ by over 0.1 eV, it has the right order in 169 of 186 pairs, with a mean error of 47% of the mean difference. The measurements have errors too, and those of different laboratories sometimes differ severalfold. Only 9 of them aren't on metals (Ge(001), Si(001), TiO2(110), graphene), and there the median error is 31% (0.09 eV), or 26% in PBEsol.", "Against 26 measured adsorption energies of metal atoms, nearly all on metals, r²SCAN+rVV10's median error is 26% (0.53 eV; always guessing the measured median gives 15%), and it binds too strongly in 21. That misses our mark of 10%.", "A harder search from other starts, begun on another potential, was made for 19 random cases of this sort (4 slower ones, on the less symmetric faces above all, had not ended, and may do worse). It changed 1 of 18 barriers by over 0.03 eV (+0.12 eV), and 3 more had a value in only one of the searches. Rearranged structures are only met by chance, and it met one over 0.1 eV below the usual search's lowest in 4 of those cases. In one its lowest site was 0.1 eV (3%) lower.", "Thicker or wider slabs of this sort weren't tried with an adatom."], "meanings": "An adsorption energy is from the clean slab and the free atom, and is negative where the atom binds. A barrier for hopping is the highest saddle on the lowest route that was found from the adatom's lowest site to a copy of it, less that site's energy. A structure counts as rearranged, and not as a site, if an atom of the slab has left its place, or if the adatom lies over 2 Å below where it would touch the slab from above (by covalent radii).", "doubts": ["Some of these results are doubtful; see the notes after them."], "energies_eV": {"barrier for hopping, in the easiest direction": {"rev-vdW-DF2": 0.292, "r²SCAN+rVV10": 0.42, "RPBE": 0.275}, "adsorption energy": {"rev-vdW-DF2": -6.591, "r²SCAN+rVV10": -6.493, "RPBE": -5.946}}, "agreement_between_methods": ["The barrier for hopping spans 0.145 eV among these 3 methods, or 44% of their mean size.", "The adsorption energy spans 0.645 eV among these 3 methods, or 10% of their mean size.", "They agree on the sign of each energy that more than one of them gives."], "rates_per_second": {"about": "At 25, 100, 250 and 400 °C, for crossing one copy of that saddle from the site that its barrier counts from, by transition-state theory with no tunnelling or recrossing. Every method takes rev-vdW-DF2's prefactors, which treat the adatom alone, on a held slab, as a quantum harmonic oscillator. The prefactors haven't been checked against measurements, and an error of 0.1 eV in a barrier changes a rate 49-fold at 25 °C and 5.6-fold at 400 °C.", "hopping, in the easiest direction": {"prefactor": "4.7e12, 4.7e12, 4.7e12, 4.7e12 (from vibrations of 6.5, 6.5 and 10.6 THz at the site, and 8.0 and 11.8 THz across the saddle)", "rev-vdW-DF2": "5.5e7, 5.4e8, 7.3e9, 3.1e10", "r²SCAN+rVV10": "3.8e5, 1.0e7, 4.3e8, 3.4e9", "RPBE": "1.1e8, 9.1e8, 1.1e10, 4.1e10", "fastest_over_slowest": "2.8e2, 91, 25, 12"}}, "routes_in_rev-vdW-DF2": {"barrier for hopping, in the easiest direction": "Routes of this height span the whole plane. On the corrected potential one of them has 2 moves, of 1.7 and 1.7 Å, and advances by (-2.6, 1.5) Å."}, "sites_and_saddles_in_rev-vdW-DF2": {"lowest site": {"nearest_neighbours_A": "3 Ti at 2.14", "height_over_the_clean_slab's_outermost_atom_A": 1.28, "most_displaced_atom_of_the_slab": "Ti, by 0.03 Å", "adatom's_Bader_charge_e": -0.82, "adatom's_Hirshfeld_moment_muB_along_the_top_layer's": 0.03, "change_in_the_work_function_eV": -0.04, "atoms_around_the_adatom_A": "F 0.00 0.00 0.00; Ti -1.72 0.00 -1.27; Ti 0.86 1.49 -1.27; Ti 0.86 -1.49 -1.27; N -0.86 1.50 -2.38; N 1.73 0.00 -2.38; N -0.86 -1.50 -2.38; Ti 0.00 0.00 -3.61; Ti -1.74 3.01 -1.30; Ti 3.48 0.00 -1.30; Ti -1.74 -3.01 -1.30"}, "saddle of the hop": {"energy_over_the_lowest_site_eV": 0.292, "nearest_neighbours_A": "2 Ti at 2.04", "height_over_the_clean_slab's_outermost_atom_A": 1.42, "most_displaced_atom_of_the_slab": "Ti, by 0.04 Å", "adatom's_Bader_charge_e": -0.79, "adatom's_Hirshfeld_moment_muB_along_the_top_layer's": 0.0, "change_in_the_work_function_eV": 0.01, "adatom's_rough_share_of_the_motion_along_the_path": 0.96, "atoms_around_the_adatom_A": "F 0.00 0.00 0.00; Ti -0.16 1.49 -1.38; Ti -0.16 -1.49 -1.38; N 0.70 0.00 -2.55; Ti 2.42 0.00 -1.42; Ti -2.80 0.00 -1.44; N -1.89 1.49 -2.52; N -1.89 -1.49 -2.52; Ti -1.03 0.00 -3.75; N 0.70 2.99 -2.54; N 0.70 -2.99 -2.54; Ti 2.41 -2.99 -1.43; Ti 2.41 2.99 -1.43"}, "other site 1": {"energy_over_the_lowest_site_eV": 0.129, "nearest_neighbours_A": "3 Ti at 2.14", "height_over_the_clean_slab's_outermost_atom_A": 1.36, "most_displaced_atom_of_the_slab": "N, by 0.07 Å", "adatom's_Bader_charge_e": -0.8, "adatom's_Hirshfeld_moment_muB_along_the_top_layer's": 0.04, "change_in_the_work_function_eV": -0.03, "atoms_around_the_adatom_A": "F 0.00 0.00 0.00; Ti -0.84 1.45 -1.33; Ti 1.68 0.00 -1.32; Ti -0.84 -1.46 -1.33; N 0.00 0.00 -2.54; Ti 1.73 3.00 -1.37; Ti -3.47 0.00 -1.37; Ti 1.73 -3.01 -1.37; N 0.00 2.98 -2.46; N 2.58 1.49 -2.46; N -2.58 1.49 -2.46; N 2.58 -1.49 -2.46; N -2.58 -1.49 -2.46; N 0.00 -2.98 -2.46; Ti 0.87 1.50 -3.70; Ti -1.74 0.00 -3.70; Ti 0.87 -1.51 -3.70"}}, "clean_surface": {"work_function_eV": {"rev-vdW-DF2": 4.71, "r²SCAN+rVV10": 4.57, "RPBE": 4.34}, "top_layer's_d_band_centre_from_the_Fermi_level_eV": {"rev-vdW-DF2": {"Ti": 1.06}}, "largest_Hirshfeld_moment_of_an_atom_muB": {"rev-vdW-DF2": 0.62, "r²SCAN+rVV10": 0.79, "RPBE": 0.7}}, "free_atom": {"moment_muB": {"rev-vdW-DF2": 1.0, "r²SCAN+rVV10": 1.0, "RPBE": 1.0}}, "notes_on_the_results": {"doubts": ["For the lowest site, saddle of the hop and other site 1, the program warned in rev-vdW-DF2 that it couldn't confirm the electronic state as the lowest.", "For the lowest site, saddle of the hop and other site 1, the program warned in r²SCAN+rVV10 that it couldn't confirm the electronic state as the lowest.", "For the lowest site, saddle of the hop and other site 1, the program warned in RPBE that it couldn't confirm the electronic state as the lowest."]}, "run_times": ["r²SCAN+rVV10 relaxation of a clean slab (96 atoms): 1,383 s on 16 vCPUs (AMD EPYC).", "rev-vdW-DF2 relaxation of a clean slab, 2 runs (96 atoms): 55 to 459 s each on 16 vCPUs (AMD EPYC).", "search for sites and paths on the learned potential PET-MAD-S v1.6.0 (97 atoms): 75 s on 8 vCPUs (Intel Xeon).", "rev-vdW-DF2 single points that steer the search in the DFT code, 3 runs (97 atoms): 206 to 897 s each on 16 vCPUs (AMD EPYC, Intel Xeon).", "search for sites and paths on the learned potential PET-MAD-S v1.6.0, corrected to the DFT points so far, 2 runs (97 atoms): 208 to 246 s each on 8 vCPUs (AMD EPYC).", "rev-vdW-DF2 points that settle a minimum, and its search for lower states, in the DFT code, 2 runs (97 atoms): 861 to 1,538 s each on 16 vCPUs (Intel Xeon).", "rev-vdW-DF2 points that settle a saddle, and its search for lower states, in the DFT code (97 atoms): 1,931 s on 16 vCPUs (AMD EPYC 9755).", "rev-vdW-DF2 single point of a clean slab, with the search for lower states, in the DFT code (96 atoms): 538 s on 16 vCPUs (AMD EPYC).", "rev-vdW-DF2 states of a free atom in the DFT code (1 atoms): 24 s on 8 vCPUs (AMD EPYC).", "rev-vdW-DF2 single points for the adatom's vibrations in the DFT code, 2 runs (97 atoms): 586 to 1,005 s each on 16 vCPUs (AMD EPYC).", "r²SCAN+rVV10 single point of a clean slab, with the search for lower states, in the DFT code (96 atoms): 1,180 s on 16 vCPUs (AMD EPYC).", "r²SCAN+rVV10 states of a free atom in the DFT code (1 atoms): 36 s on 8 vCPUs (AMD EPYC).", "r²SCAN+rVV10 points that settle a minimum, and its search for lower states, in the DFT code, 2 runs (97 atoms): 1,646 to 2,893 s each on 32 vCPUs (AMD EPYC 9755, Intel Xeon).", "r²SCAN+rVV10 points that settle a saddle, and its search for lower states, in the DFT code (97 atoms): 2,927 s on 32 vCPUs (AMD EPYC 9755).", "RPBE relaxation of a clean slab, 2 runs (96 atoms): 45 to 466 s each on 16 vCPUs (AMD EPYC).", "RPBE single point of a clean slab, with the search for lower states, in the DFT code (96 atoms): 516 s on 16 vCPUs (AMD EPYC).", "RPBE states of a free atom in the DFT code (1 atoms): 22 s on 8 vCPUs (AMD EPYC 9755).", "RPBE points that settle a minimum, and its search for lower states, in the DFT code, 2 runs (97 atoms): 727 to 3,807 s each on 16 vCPUs (AMD EPYC, Intel Xeon).", "RPBE points that settle a saddle, and its search for lower states, in the DFT code (97 atoms): 3,286 s on 16 vCPUs (Intel Xeon)."]}